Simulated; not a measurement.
{"formula": "KFeTaS3", "space_group": "P2_1/m", "property": "relaxed structure and formation energy", "method": {"name": "r²SCAN", "program": "dft", "known_error": "On magnetic metals in our tests, it missed measured formation enthalpies by 0.08 eV per atom and volumes by 2% on average. Its competing phases and elements may have used any of our builds. Put on one zero, their energies agreed within 0.13 meV per atom in nine of ten, but about one magnetic run in fifty ended in another state."}, "notes": ["A learned potential took the relaxation's first steps, and DFT finished it. No distortion of lower symmetry was looked for, except any that an order of spins or orbitals brings, so the crystal may be unstable against one.", "The values with spin–orbit coupling rest on a further run, with no atom moved and the spins started along c. All the others leave it out.", "The hull is built from a list of measured and predicted phases of these elements, in the same method. Most of those were relaxed by a learned potential and then loosely by DFT, which in a few left the potential's cell as it was.", "In our tests the cohesive energies of 22 transition metals missed by 0.4 eV per atom on average, and a compound carries its elements' errors in proportion.", "A label such as S1 counts that element's sites, in the structure's order.", "Our list of phases has no other structure of this formula, so none was compared.", "r²SCAN can give a metal moments that are too large, or that the real one lacks, and can choose the wrong order.", "r²SCAN puts the magnetic metals Cr, Fe and Co too low in energy beside many of their compounds, so this crystal's energy above the hull may be too high."], "caution": "Some of these results are doubtful; see the notes after them.", "structure": {"cell": {"a": 8.318, "b": 3.522, "c": 9.299, "beta": 115.03}, "sites": [["K", "2e", 0.2432, 0.25, 0.2582], ["Fe", "2e", 0.085, 0.25, 0.6057], ["Ta", "2e", 0.7014, 0.25, 0.1759], ["S", "2e", 0.1091, 0.25, 0.8592], ["S", "2e", 0.5345, 0.25, 0.8682], ["S", "2e", 0.7688, 0.25, 0.4586]], "relaxed_in": "r²SCAN", "before_relaxation": {"source": "a calculated one from the Alexandria database", "space_group": "P2_1/m", "cell": {"a": 8.473, "b": 3.485, "c": 9.334, "beta": 115.27}, "sites": [["K", "2e", 0.2374, 0.25, 0.2537], ["Fe", "2e", 0.0854, 0.25, 0.6068], ["Ta", "2e", 0.7, 0.25, 0.1746], ["S", "2e", 0.1114, 0.25, 0.8601], ["S", "2e", 0.534, 0.25, 0.8666], ["S", "2e", 0.7789, 0.25, 0.4606]]}}, "values": {"formation_energy_eV_per_atom": -1.156, "energy_above_hull_meV_per_atom": 17, "cohesive_energy_eV_per_atom": 4.88, "band_gap_eV": 0.0, "states_at_fermi_level_per_eV_per_atom": 0.04, "unenhanced_sommerfeld_coefficient_mJ_per_K2_per_mol_of_atoms": 0.09, "density_g_per_cm3": 5.01, "volume_Å3_per_atom": 20.57, "magnetic_order": "antiferromagnetic", "kind_of_order_is_decided_in_this_method": false, "net_moment_μB_per_formula_unit": 0.0, "formation_energy_with_spin_orbit_eV_per_atom": -1.153, "band_gap_with_spin_orbit_eV": 0.0, "states_at_fermi_level_with_spin_orbit_per_eV_per_atom": 0.04, "dimensions_of_bonding": 3, "is_polar": false, "nearest_neighbours_Å": {"Fe–S": 2.28, "Ta–S": 2.45, "K–S": 3.12}, "neighbours": {"K": "8 S (7 at 3.12 to 3.39 and 1 at 3.96 Å), 2 K at 3.52 Å and 3 Fe (2 at 3.88 and 1 at 3.97 Å)", "Fe": "4 S (1 at 2.28, 2 at 2.36 and 1 at 2.40 Å), 2 Fe at 2.57 Å and 2 Ta at 2.71 Å [FeS₄ tetrahedron, angles 97 to 116°]", "Ta": "6 S at 2.45 to 2.60 Å and 2 Fe at 2.71 Å [TaS₆ octahedron, angles 79 to 106°]", "S1": "1 Fe at 2.28 Å, 2 Ta at 2.48 Å and 3 K (2 at 3.19 and 1 at 3.39 Å)", "S2": "3 Ta (2 at 2.54 and 1 at 2.60 Å) and 2 K at 3.12 Å", "S3": "3 Fe (2 at 2.36 and 1 at 2.40 Å), 1 Ta at 2.45 Å and 3 K (2 at 3.20 and 1 at 3.96 Å)"}, "shortest_distances_of_other_pairs_Å": {"Ta–Ta": 3.52}, "lowest_mixture_of_other_formulas": [{"formula": "KTa3S6", "space_group": "P-62m", "share_of_atoms": 0.463, "formation_energy_eV_per_atom": -1.38, "structure_is_from": "our own calculations"}, {"formula": "KFe2S3", "space_group": "Cmcm", "share_of_atoms": 0.222, "formation_energy_eV_per_atom": -0.91, "structure_is_from": "the Materials Project"}, {"formula": "K3TaS4", "space_group": "Pnma", "share_of_atoms": 0.222, "formation_energy_eV_per_atom": -1.492, "structure_is_from": "the Materials Project"}, {"formula": "Fe", "share_of_atoms": 0.093}], "energy_above_that_mixture_meV_per_atom": 17}, "notes_on_the_results": {"notes": ["The states at the Fermi level are averaged over about 0.1 eV. Its bands overlap so little that this average may be what gives it most of them, so they and the Sommerfeld coefficient are only rough.", "Through its 4 S, Fe shares edges with 2 Fe and 2 Ta, and corners with 2 Fe (Fe–S–Fe 97°) and 1 Ta. Through its 6 S, Ta shares edges with 2 Fe and 4 Ta, and a corner with 1 Fe. That count leaves out K.", "The formation energy is relative to bcc K, ferromagnetic bcc Fe, bcc Ta and orthorhombic S₈.", "The magnetic order is undecided, since the lowest states are too close to rank with confidence.", "Any gap is under 0.05 eV, as the valence and conduction bands touch or nearly do.", "With spin–orbit coupling any gap is at most 0.05 eV.", "Its bands, in r²SCAN, touch or overlap only slightly, and that functional can close a real gap."]}, "run_times": {"relaxation_and_ground_state": ["The learned potential PET-OMat, first guess at the structure, which DFT may not use (12 atoms): 6 s on 4 vCPUs (AMD EPYC).", "r²SCAN single point (12 atoms, 40 k-points, spin-polarised): 35 s on 4 vCPUs (Intel Xeon).", "r²SCAN single point (12 atoms, 140 k-points, spin-polarised, light settings): 18 s on 16 vCPUs (Intel Xeon).", "r²SCAN relaxation (12 atoms, 168 k-points, spin-polarised, 7 steps): 52 s on 16 vCPUs (Intel Xeon).", "r²SCAN single point (12 atoms, 140 k-points, light settings): 14 s on 4 vCPUs (Intel Xeon).", "r²SCAN single point, 16 runs (spin-polarised): from 10 s (12 atoms, 140 k-points, light settings) to 66 s (24 atoms, 200 k-points) on 16 vCPUs, summing to 6.3 min.", "r²SCAN single point with band energies, 2 runs (24 atoms, 200 k-points, spin-polarised): 70 s (bands at 32 k-points) and 2.3 min (bands at 157 k-points) on 16 vCPUs (Intel Xeon).", "r²SCAN single point with density of states (24 atoms, 36 k-points, 288-point k-mesh for the density of states, spin-polarised): 56 s on 16 vCPUs (Intel Xeon).", "r²SCAN+SOC single point with density of states (24 atoms, 36 k-points, 288-point k-mesh for the density of states): 10 min on 16 vCPUs (Intel Xeon).", "r²SCAN+SOC single point with band energies (24 atoms, 36 k-points, bands at 14 k-points): 50 s on 16 vCPUs (Intel Xeon).", "Together these used 6.2 vCPU-hours."]}}